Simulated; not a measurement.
{"formula": "Li2CrTiO4", "space_group": "Pnma", "property": "magnetic ground state among collinear orders", "method": {"name": "r²SCAN+U (U = 1 eV on Cr and 1.4 eV on Ti)", "program": "dft", "known_error": "On oxides and halides with a U in our tests, it told rightly whether a magnet has a net moment or is an antiferromagnet in 158 of 184, missed measured ordered moments by 0.3 μB on average, and gave an order to 10 of 11 that really have none. Its competing phases and elements may have used any of our builds. Put on one zero, their energies agreed within 0.13 meV per atom in nine of ten, but about one magnetic run in fifty ended in another state."}, "notes": ["The moments are spins alone, and a site's is that within a sphere whose radius is about 0.4 of its atom's shortest bond.", "In our tests on oxides, the gap in r²SCAN with a U missed measured ones by 0.5 eV on average, and was about as often too wide as too narrow.", "With a U, an order of the d orbitals can distort a crystal far more than it really does."], "caution": "Some of these results are doubtful; see the notes after them.", "structure": {"cell": {"a": 5.882, "b": 5.93, "c": 8.338}, "sites": [["Li", "4a", 0, 0, 0], ["Li", "4c", 0.2469, 0.25, 0.2436], ["Cr", "4c", 0.2515, 0.25, 0.7549], ["Ti", "4b", 0, 0, 0.5], ["O", "4c", 0.231, 0.25, 0.5103], ["O", "4c", 0.2561, 0.25, 0.9928], ["O", "8d", 0.0016, 0.0194, 0.7472]], "relaxed_in": "r²SCAN+U (U = 1 eV on Cr and 1.4 eV on Ti)", "starting_structure": "a calculated one from the Materials Project"}, "values": {"magnetic_order": "ferrimagnetic", "kind_of_order_is_decided_in_this_method": true, "net_moment_μB_per_formula_unit": 2.0, "magnetisation_T": 0.32, "site_moments_μB": {"Cr": 2.37, "Ti": -0.65}, "list_of_orders": [{"order": "the ground state's order (spins opposed in none of the Ti–Ti pairs at 2.95 Å, all of the Cr–Ti pairs at 2.95 Å and none of the Cr–Cr pairs at 2.96 Å)", "energy_meV_per_magnetic_atom": -30}, {"order": "spins opposed in none of the Ti–Ti pairs at 2.95 Å, 3/4 of the Cr–Ti pairs at 2.95 Å and half of the Cr–Cr pairs at 2.96 Å", "energy_meV_per_magnetic_atom": -28}, {"order": "spins opposed in half of the Ti–Ti pairs at 2.95 Å, half of the Cr–Ti pairs at 2.95 Å and half of the Cr–Cr pairs at 2.96 Å", "energy_meV_per_magnetic_atom": -28}, {"order": "parallel spins", "energy_meV_per_magnetic_atom": 0}]}, "ground_state": {"method": "r²SCAN+U", "program": "dft", "energy_above_hull_meV_per_atom": 37}, "notes_on_the_results": {"notes": ["By their coarse meshes of k-points, the list's energies can be several meV off.", "The crystal's relaxation began in space group Imma with 16 atoms in the primitive cell, and didn't keep that symmetry.", "The lowest calculated mixture of competing phases rests on the fitted energy of Cr, with which that metal's compounds are usually off by 0.1 eV for each of its atoms, and seldom by over 0.3. Alloys and other metal-rich compounds of Cr are left out in r²SCAN+U, and one of them might lower the mixture.", "Spins are opposed in all of the Cr–Ti pairs at 2.92 Å and in none of the Cr–Cr pairs at 2.94 Å.", "This is the lowest state found from 18 collinear starts. The list's distances and energies, per Cr or Ti atom, are from rougher runs with fewer k-points, on the structure to which parallel spins first relaxed. With the two compared states relaxed and with the full k-points, this state lies 59 meV per Cr or Ti atom below parallel spins. In rougher runs, whose k-points may differ, another magnetic order lies only 1.9 meV per Cr or Ti atom above the one that is given, and has a gap in r²SCAN+U that is about 0.5 eV wider. The list leaves out further states, from −24 up.", "Parallel spins gain 4.5 meV per Cr or Ti atom by a distortion that changes the crystal's symmetry, to which an opposed order led, and the comparison allows for that.", "The electrons with a U may settle in several states, and this is the lowest that a search found in this cell. The orbitals with a U have less symmetry than the starting structure, and the atoms were free to follow. A run that starts from free atoms' orbitals, with high parallel spins, ends instead in a metal. That lies 19 meV per atom above the lowest state that a search of the orbitals finds, with both on a starting guess that a learned potential had relaxed and DFT hadn't."]}}